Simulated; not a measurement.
{"step": "SiH2I* → SiHI* + H*", "face": "C49-TiSi₂(021)", "about": "Part of a network of reactions for the thermal atomic layer deposition of TiSi2 on itself. The slab was cut from the crystal at rev-vdW-DF2's lattice (a = 3.537, b = 13.585, c = 3.572 Å), and is 8.6 Å thick, with its lowest 56% of atoms held and Si outermost. In rev-vdW-DF2 it had the lowest surface energy, by only 0.1%, of 34 endings of 9 low-index faces that aren't polar, each in its smallest cell, at chemical potentials midway between those of the film's equilibria with its two neighbouring solids. In rev-vdW-DF2's tests of this slab with Cl, CO and an adatom, a finer k-mesh than the energies' moved an energy of adsorption by up to 0.010 eV (0.7%), a wider cell (where the site was the same) by 0.01 eV (0.8%), and more held layers by 0.04 eV (3.3%), where the percentages are of those energies' mean size. By rev-vdW-DF2's static energies this ending would take up more Si even at the film's Si-poor limit, so a lone fragment here binds to a face that would probably be partly covered. The solid TiSi2 of a cycle's reactions is the usual form, against which this one's static energy is -0.015 eV an atom in rev-vdW-DF2. The film is taken to be this form of the crystal, though it may grow in another, or be amorphous.", "method": "Plane-wave PAW DFT in our DFT code. rev-vdW-DF2 made the structures and vibrations, from starts that learned potentials proposed, and r²SCAN+rVV10, optB88-vdW and RPBE are single points on those structures. optB88-vdW is close kin to rev-vdW-DF2, so their agreement shows little, and RPBE has no dispersion, so it binds large fragments too weakly. A star marks what is adsorbed. Each fragment is alone in its cell on a clean face, where a film that grows is crowded and rough. Energies are electronic, with no zero-point energy unless they say so. The slab is Ti30Si60, with its lowest 50 atoms held, in a cell of 1.36 nm² by 25 Å, with a dipole correction. Its k-mesh is 2×2 shifted for structures and 3×3 for energies, which are extrapolated from a Gaussian smearing of 0.2 eV. Each energy had a search for lower electronic states. rev-vdW-DF2's also tested for a magnet, and the other methods have spin only where it found one. Wavenumbers are with the slab held still, so by the reduced mass the stretch of a bond to one of its atoms is too low, by up to about half where that atom is much the lighter. Reactants and products are each at their lowest found, and apart, from runs that aren't among those timed here. Atoms count as bonded within 1.22 times the sum of their covalent radii plus 0.1 Å, and hollows of different stacking aren't told apart.", "search": "The learned potential PET-MAD began 18 scans and 40 guesses with the bonds half made, and refined the lowest, which it also tried at 24 other places. Another learned potential climbed from 32 copies of the lowest tops. DFT tried 4 of the lowest paths, and a lower one may exist. Moves between sites and conformers are taken to be faster than the step. One calculator jumped between all these structures, which is the likely cause of any warning on its trajectory's energy.", "known_errors": ["Against 15 barriers of small molecules on Ru, Rh, Ir and NiAl, derived from measurements (three are those of functionals that match molecular beams, one of them RPBE), the mean absolute error was 0.41 eV (46% of the mean size) in rev-vdW-DF2, 0.50 (55%) in r²SCAN+rVV10, 0.35 (39%) in optB88-vdW and 0.16 (18%) in RPBE. On average rev-vdW-DF2 put the 7 from the gas 0.56 eV (77%) too low, the 5 splittings on the surface 0.29 eV (31%) too low and the 3 recombinations 0.28 eV (22%) too high. In rev-vdW-DF2, 29 differences between them of over 0.2 eV (0.87 on average) were 58% off, and 86% had the right sign. So rev-vdW-DF2 missed our pass mark (0.2 eV and 25%, with differences under 50% off and 85% right in sign). RPBE met it. Trends between faces are barely tested. No measured case had a halogen, a precursor or a large ligand, or was on Mo or a silicide.", "A random 162 steps were searched again on PET-MAD alone, about three times as hard and from another seed. In rev-vdW-DF2 its top was over 0.1 eV lower (about 14% of a typical barrier) in 24, and that much higher in 11. Only 10 of the lower ones were converged saddles that lead to the products, and those were at most 0.5 eV lower.", "As a test of the program alone, VASP made r²SCAN+rVV10 single points on the same structures for 1099 steps of smaller fragments without spin. Its barriers differed from our DFT code's by a mean 0.004 eV (0.6% of their mean size), and by at most 0.03."], "outcome": "The top is a saddle that was converged on DFT's forces, with a negative curvature along its mode. DFT relaxations from its two sides gave the structures before and after it. Those could stop at 0.05 eV/Å, so either may be a shelf and no true minimum.", "top_above_the_reactants_eV": {"rev-vdW-DF2": 0.31, "r²SCAN+rVV10": 0.42, "optB88-vdW": 0.43, "RPBE": 0.62, "range": "0.31 eV, 70% of their mean size (0.12 eV without RPBE)"}, "reaction_energy_eV": {"rev-vdW-DF2": -0.2, "r²SCAN+rVV10": -0.32, "optB88-vdW": -0.16, "RPBE": -0.23, "range": "0.16 eV, 70% of their mean size (0.16 eV without RPBE)", "signs": "agree"}, "rates": {"about": "By transition-state theory, at kT/h over the highest in free energy of the top and the two sides, with no tunnelling, diffusion or count of equivalent paths. Where two fragments meet, a constant is per site, and is to be multiplied by both coverages. The adsorbate's atoms vibrate harmonically on a rigid slab, with imaginary modes and those under 50 cm⁻¹ raised to that, which understates the entropy of what is loosely bound.", "°C": [200, 300, 400], "forward": {"rev-vdW-DF2_zero_point_change_to_the_top_eV": -0.1, "rev-vdW-DF2_prefactor_over_the_top_at_300_°C_per_s": "8.2e+12", "log10_rate_constant_per_s": {"rev-vdW-DF2": [10.6, 11.0, 11.4], "r²SCAN+rVV10": [9.4, 10.1, 10.6], "optB88-vdW": [9.3, 10.0, 10.5], "RPBE": [7.3, 8.3, 9.1], "range": [3.3, 2.7, 2.3], "range_without_RPBE": [1.3, 1.0, 0.9]}}, "backward": {"rev-vdW-DF2_zero_point_change_to_the_top_eV": -0.06, "rev-vdW-DF2_prefactor_over_the_top_at_300_°C_per_s": "7.1e+12", "log10_rate_constant_per_s": {"rev-vdW-DF2": [7.9, 8.8, 9.5], "r²SCAN+rVV10": [5.6, 6.9, 7.8], "optB88-vdW": [7.2, 8.2, 9.0], "RPBE": [4.4, 5.9, 7.0], "range": [3.5, 2.9, 2.5], "range_without_RPBE": [2.3, 1.9, 1.7]}}}, "in_rev-vdW-DF2": {"apart": {"SiH2I*": "Si to 1 Si and 1 Ti; H to 1 Ti", "H*": "H to 1 Si", "SiHI*": "Si to 2 Si"}, "along_the_path": {"before": {"eV_against_the_top_on_the_structures_mesh": -0.15, "parting_Si1–H2_Å": 1.64, "bonded": "Si to 1 Si and 1 Ti; H to 1 Ti; I to 1 Si and 1 Ti"}, "top": {"eV_against_the_top_on_the_structures_mesh": 0.0, "parting_Si1–H2_Å": 2.37, "bonded": "Si to 1 Si and 1 Ti; H to 1 Si and 1 Ti; I to 1 Si and 1 Ti"}, "after": {"eV_against_the_top_on_the_structures_mesh": -0.01, "parting_Si1–H2_Å": 2.71, "bonded": "Si to 1 Si and 1 Ti; H to 1 Si and 1 Ti; I to 1 Si and 1 Ti"}}, "at_the_top": {"bonds_to_the_slab_Å": {"Si1–Si(s)": [2.32], "Si1–Ti(s)": [2.5], "H2–Si(s)": [1.68], "H2–Ti(s)": [1.96], "I4–Si(s)": [2.73], "I4–Ti(s)": [3.03]}, "own_bonds_Å": {"Si1–H3": 1.5, "Si1–I4": 2.77}, "bader_charge_e": -0.84, "bader_charges_e": {"Si1": 0.7, "H2": -0.56, "H3": -0.62, "I4": -0.36}, "work_function_eV": {"clean": 4.95, "with_it": 4.55}, "d_band_centre_of_the_bonded_atoms_when_clean_eV": 1.01, "largest_move_of_a_slab_atom_Å": 0.36, "wavenumbers_cm-1": "89i 55 59 88 173 226 302 489 588 947 1157 2088", "structure_Å": "Si1 0.00 0.00 1.14; H2 -0.46 2.20 0.37; H3 -0.39 0.23 2.58; I4 1.90 -1.94 1.70; Ti(s) 0.39 1.14 -1.05; Si(s) -1.52 -1.06 -0.25; Si(s) 0.30 3.65 0.03; Ti(s) 3.01 -1.21 -1.02; Si(s) 1.22 -3.30 -0.56"}}, "run_times": ["a search for a fragment's poses with the learned potential PET-MAD (94 atoms): 211 s on 16 vCPUs (AMD EPYC).", "a search for a step's saddles with the learned potential PET-MAD (94 atoms): 1,013 s on 16 vCPUs (Intel Xeon).", "rev-vdW-DF2 search for a saddle and its ends in our DFT code, with the learned potential PET-MAD choosing the steps, 2 runs (94 atoms): 223 to 1,130 s each on 16 vCPUs (AMD EPYC, Intel Xeon).", "rev-vdW-DF2 relaxation of a slab in our DFT code (90 atoms): 52 s on 16 vCPUs (Intel Xeon).", "rev-vdW-DF2 single point on a slab in our DFT code, with a search for lower electronic states, 3 runs (90 to 94 atoms): 31 to 361 s each on 16 vCPUs (AMD EPYC, Intel Xeon).", "r²SCAN+rVV10 single point on a slab in our DFT code, with a search for lower electronic states, 2 runs (90 to 94 atoms): 119 to 151 s each on 16 vCPUs (AMD EPYC).", "optB88-vdW single point on a slab in our DFT code, with a search for lower electronic states, 2 runs (90 to 94 atoms): 33 to 150 s each on 16 vCPUs (AMD EPYC, Intel Xeon).", "RPBE single point on a slab in our DFT code, with a search for lower electronic states, 2 runs (90 to 94 atoms): 44 to 159 s each on 16 vCPUs (AMD EPYC, Intel Xeon).", "searches for saddles and their ends with a learned potential, and not DFT (94 atoms): 16 s on one shared H100.", "rev-vdW-DF2 force constants of an adsorbate by finite differences in our DFT code (94 atoms): 1,189 s on 16 vCPUs (Intel Xeon)."]}